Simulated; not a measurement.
{"formula": "Na3Bi", "space_group": "P-3c1", "property": "point defect", "of": {"defect": "Na vacancy", "site": ["Na", "12g", 0.0239, 0.3467, 0.4166]}, "method": {"name": "r²SCAN+rVV10 supercell at one k-point, searched from several starting structures in PBEsol, corrected for its size, and set against HSE06's band edges", "program": "VASP 6.6.1, with our DFT code for the band edges and the permittivity, and pydefect 0.10.1 for the correction"}, "notes": ["The remaining notes are on the crystal's structure and ground state.", "Without spin–orbit coupling, the gap in r²SCAN+rVV10 of a compound of Pb, Bi or Po can be far wider than the real one, as it is in PbTe and Bi₂Te₃.", "With spin–orbit coupling a gap in r²SCAN+rVV10 is usually too narrow, so it needn't be nearer the real one than the gap without."], "values": {"host_band_gap_eV": 0.23, "stable_charges": [0, -1], "transition_levels": [{"charges": "0/-1", "above_valence_band_eV": 0.07, "below_conduction_band_eV": 0.16, "kind": "shallow acceptor"}], "formation_energy_with_fermi_level_at_valence_band_top_eV": {"0": 0.95, "-1": 1.02}, "formation_energy_with_fermi_level_in_mid_gap_eV": 0.9, "growth_for_these_energies": {"favours_the_defect": "most", "chemical_potentials_from_elements_at_0_K_eV": {"Na": -0.6}, "in_equilibrium_with": ["solid NaBi from the Materials Project"]}, "opposite_growth": {"chemical_potentials_from_elements_at_0_K_eV": {"Na": 0.0}, "in_equilibrium_with": ["elemental Na"], "adds_to_formation_energy_eV": 0.6}}, "structure": {"cell": {"a": 9.35, "c": 9.584}, "sites": [["Na", "2a", 0, 0, 0.25], ["Na", "4d", "1/3", "2/3", 0.2169], ["Na", "12g", 0.0239, 0.3467, 0.4166], ["Bi", "6f", 0.6651, 0, 0.25]], "relaxed_in": "r²SCAN+rVV10", "starting_structure": "a calculated one from the Materials Cloud three-dimensional crystals database, as copied in the data set Massive Atomic Diversity"}, "ground_state": {"method": "r²SCAN+rVV10", "program": "our DFT code", "energy_above_hull_meV_per_atom": 0, "magnetic_order": "none"}, "notes_on_the_results": {"notes": ["Charges from +1 to −1 were calculated, in a supercell of 72 atoms whose images lie 9.6 Å apart. There, at one mean-value k-point, away from Γ, VASP relaxed 13 defect structures with PBEsol, and then, with r²SCAN+rVV10, the best at each charge that the defect held. A relaxation stops, often at its first step in the second functional, once it is predicted to gain under 4 meV more in the first or 8 meV in the second, and that gain is counted. One that runs out of steps may have up to 50 meV left. The size correction (after Kumagai and Oba) uses a static permittivity taken as 13.1 to 14.7 by axis. In our DFT code's perturbation theory with r²SCAN a polar vibration is too near zero in frequency to fix the permittivity, and that vibration is taken as real and very soft. That functional gives this crystal a direct gap of only 0.29 eV, so the permittivity is a rough one, from a coarse k-mesh that avoids the points of high symmetry. Of three sites it is on the one that is lowest at a charge of −1, by 0.13 and 0.14 eV in PBEsol. Its other charges were started only there, and on another site its levels may differ.", "Aligned by the mean electrostatic potential, HSE06's valence-band top lies 0.15 eV below r²SCAN+rVV10's, and its conduction-band bottom 0.18 eV below r²SCAN+rVV10's, whose gap is 0.26 eV with the supercell's settings. Spin–orbit coupling is left out, and may narrow that gap by up to about 1 eV. Unless it is said below, a deep level stays put while those edges move, so its depth changes by that edge's shift.", "The level (0/−1) is shallow: no deeper state of its hole was found by a search that began in PBEsol, and a hydrogen-like model with a calculated band mass of 1 free-electron masses binds it by roughly 0.07 eV.", "At a charge of −1, its 4 nearest Bi (at first 3.20 to 3.67 Å away) move about 0.15 Å outwards, and its 7 nearest Na (at first 3.22 to 3.52 Å away) move by up to 0.4 Å inwards."], "on_the_method": {"known_error": "This sort of defect wasn't checked systematically, but donors' levels deeper than 0.1 eV were 0.4 eV from measured ones on average, and anion vacancies' 0.6 eV; formation energies were 0.5 eV off for Schottky and Frenkel pairs, nearly all in halides, and a like calculation of neutral oxygen vacancies was 0.8 eV off."}}, "run_times": {"this_property": ["Our DFT code, r²SCAN single point (24 atoms, 18 k-points): 17 s on 4 vCPUs (AMD EPYC).", "Our DFT code, r²SCAN single point (24 atoms, 4×4×4 k-mesh): 10 s on 16 vCPUs (AMD EPYC).", "Our DFT code, r²SCAN single point with band energies (24 atoms, 48 k-points, bands at 39 k-points): 16 s on 16 vCPUs (AMD EPYC).", "Our DFT code, r²SCAN single point with band energies, 2 runs (24 atoms): 25 s (3×3×3 k-mesh, bands at 4 k-points) and 31 s (48 k-points, bands at 3 k-points) on 4 vCPUs.", "Our DFT code, HSE06 single point (24 atoms, 3×3×3 k-mesh): 57 s on 32 vCPUs (AMD EPYC).", "Our DFT code, HSE06 single point with band energies, 2 runs (24 atoms, 3×3×3 k-mesh, bands at 4 k-points): 3.7 to 4.2 min each on 32 vCPUs (Intel Xeon).", "Our DFT code, r²SCAN DFPT permittivity and Born charges with their ground state (24 atoms, 18 k-points): 10 min on 16 vCPUs (Intel Xeon).", "Our DFT code, r²SCAN DFPT Γ-point phonons with their ground state (24 atoms, 18 k-points): 38 min on 16 vCPUs (Intel Xeon).", "pydefect, finite-size charge corrections, 15 runs: 2 to 3 s each on 4 vCPUs, summing to 40 s.", "Its runs, timed or not, include those on the perfect crystal, and any on an element, but not those behind its hull of competing phases."]}}